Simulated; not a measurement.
{"formula": "ScCoRuSi", "space_group": "F-43m", "property": "band gap", "method": {"name": "HSE06, without phonons or spin–orbit coupling, but for the values that name the coupling", "program": "dft", "known_error": "In our tests on eight compounds of Cr, Fe, Co or Ni without moments, HSE06's gap was always wider than the measured one, by 0.5 to 2.3 eV, about as much as it lay above plain r²SCAN's."}, "notes": ["In our tests on eight semiconductors of Ru or Ir, HSE06's gaps were 0.3 eV wider than measured on average, and r²SCAN's were the nearer in six.", "The change that spin–orbit coupling makes to the gap is from HSE06 made self-consistent with it.", "The remaining notes are on the crystal's structure and ground state.", "r²SCAN puts the magnetic metals Cr, Fe and Co too low in energy beside many of their compounds, so one that has been made can seem unstable, most of all where that element is among its competing phases."], "caution": "Some of these results are doubtful; see the notes after them.", "values": {"band_gap_eV": 0.15, "gap_type": "direct", "valence_top_at": "Γ", "conduction_bottom_at": "Γ", "least_direct_gap_eV": 0.15, "band_gap_with_spin_orbit_eV": 0.09, "least_direct_gap_with_spin_orbit_eV": 0.09}, "structure": {"cell": {"a": 5.945}, "sites": [["Sc", "4a", 0, 0, 0], ["Co", "4c", 0.25, 0.25, 0.25], ["Ru", "4d", 0.75, 0.75, 0.75], ["Si", "4b", 0.5, 0.5, 0.5]], "relaxed_in": "r²SCAN", "starting_structure": "a calculated one from the Open Quantum Materials Database"}, "ground_state": {"method": "r²SCAN", "program": "dft", "energy_above_hull_meV_per_atom": 99, "band_gap_eV": 0.0, "magnetic_order": "none"}, "notes_on_the_results": {"notes": ["In so narrow a gap the coupling may have inverted the bands, which this calculation doesn't check.", "The remaining notes are on the crystal's structure and ground state.", "The ground state's bands, in r²SCAN, touch or overlap only slightly, and that functional can close a real gap."]}, "run_times": {"this_property": ["HSE06 single point with band energies, 5 runs (4 atoms, 7×7×7 k-mesh): from 12 s (bands at 4 k-points) to 15 s (bands at 2 k-points) on 16 vCPUs (AMD EPYC), summing to 68 s.", "r²SCAN+SOC single point with band energies (4 atoms, 8×8×8 k-mesh, with a search for the band edges over many further k-points): 10 s on 4 vCPUs (AMD EPYC).", "HSE06+SOC single point with band energies, 5 runs (4 atoms, 7×7×7 k-mesh, bands at 2 k-points): 87 s to 2.4 min each on 16 vCPUs (AMD EPYC), summing to 8.7 min.", "Together these used 2.6 vCPU-hours."]}}